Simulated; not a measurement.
{"formula": "K2TiCl6", "space_group": "Fm-3m", "property": "relaxed structure and formation energy", "method": {"name": "r²SCAN+rVV10", "program": "dft", "known_error": "On compounds with a large volume per atom in our tests, it missed measured formation enthalpies by 0.06 eV per atom and volumes by 1.7% on average. Its competing phases and elements may have used one too. Put on one zero, their energies agreed within 0.13 meV per atom in nine of ten, but about one magnetic run in fifty ended in another state."}, "notes": ["A learned potential took the relaxation's first steps, and DFT finished it. No distortion of lower symmetry was looked for, except any that an order of spins or orbitals brings, so the crystal may be unstable against one.", "The hull is built from a list of measured and predicted phases of these elements, in the same method. Most of those were relaxed by a learned potential and then loosely by DFT, which in a few left the potential's cell as it was.", "In our tests the cohesive energies of 22 transition metals missed by 0.4 eV per atom on average, and a compound carries its elements' errors in proportion.", "The formation energy is relative to bcc K, ω-Ti (lower in r²SCAN+rVV10 than its usual form) and Cl₂ molecules.", "Our list of phases has no other structure of this formula, so none was compared.", "The gap of a halide in r²SCAN+rVV10 is typically 25 to 35% too narrow, by our tests."], "structure": {"cell": {"a": 9.684}, "sites": [["K", "8c", 0.25, 0.25, 0.25], ["Ti", "4a", 0, 0, 0], ["Cl", "24e", 0.2417, 0, 0]], "relaxed_in": "r²SCAN+rVV10", "before_relaxation": {"source": "a measured one from the Crystallography Open Database", "space_group": "Fm-3m", "cell": {"a": 9.792}, "sites": [["K", "8c", 0.25, 0.25, 0.25], ["Ti", "4a", 0, 0, 0], ["Cl", "24e", 0.24, 0, 0]]}}, "values": {"formation_energy_eV_per_atom": -2.152, "energy_above_hull_meV_per_atom": 0, "cohesive_energy_eV_per_atom": 3.78, "band_gap_eV": 2.34, "gap_is_direct": false, "least_direct_gap_eV": 2.36, "density_g_per_cm3": 2.48, "volume_Å3_per_atom": 25.23, "magnetic_order": "none", "dimensions_of_bonding": 3, "is_polar": false, "nearest_neighbours_Å": {"Ti–Cl": 2.34, "K–Cl": 3.42}, "neighbours": {"K": "12 Cl at 3.42 Å [KCl₁₂ cuboctahedron]", "Ti": "6 Cl at 2.34 Å [TiCl₆ octahedron]", "Cl": "1 Ti at 2.34 Å and 4 K at 3.42 Å"}, "lowest_mixture_of_other_formulas": [{"formula": "TiCl4", "space_group": "C2/c", "share_of_atoms": 0.556, "formation_energy_eV_per_atom": -1.897, "structure_is_by_analogy": true}, {"formula": "KCl", "space_group": "Fm-3m", "share_of_atoms": 0.444, "formation_energy_eV_per_atom": -2.288, "structure_is_from": "the Materials Project"}], "energy_above_that_mixture_meV_per_atom": -80}, "measured": ["Measured at an unlisted temperature: a = 9.792 Å (Bland and Flengas, Canadian Journal of Physics 39, 941, 1961; COD 1534275). The relaxed volume is 3.3% smaller. In the measured cell, the relaxed fractional coordinates put every atom within 0.02 Å of its measured place.", "The measured enthalpy of formation is −2.028 eV per atom, at 298 K, from a table of recommended values, taken here to be of the form with space group Fm-3m (assessed by Wagman et al., NBS Technical Note 270-8, 1981).", "A measured enthalpy of formation is usually for about 298 K, and from the elements in their standard states. It includes zero-point motion and the heat that the compound and its elements take up from 0 K, which a calculated formation energy leaves out.", "Measured: density 2.4 g/cm³ (298 K).", "Measured: formation enthalpy -1761 kJ/mol (powder, 298.15 K, National Bureau of Standards evaluation of thermochemical measurements).", "Measured: formation enthalpy -2.012 eV/atom.", "Measured: formation enthalpy -1747 kJ/mol.", "Measured: volume 26.08 Å³/atom (diffraction)."], "notes_on_the_results": {"notes": ["The TiCl₄ in the mixture lies 12 meV per atom below a measured form, which is in space group P2_1/c (COD 2201249).", "The relaxed crystal is itself among the listed phases, one from the Materials Project, and the Materials Project or the COD lists a sample in its space group.", "No moments survive from a start with parallel spins.", "The band gap is indirect, from Γ to X. The least direct gap lies at Γ."]}, "run_times": {"relaxation_and_ground_state": ["r²SCAN+rVV10 single point, 2 runs (9 atoms): 9 s (6×6×6 k-mesh) and 10 s (4×4×4 k-mesh, spin-polarised) on 4 vCPUs (AMD EPYC).", "r²SCAN+rVV10 relaxation (9 atoms, 4×4×4 k-mesh, 6 steps): 10 s on 4 vCPUs (AMD EPYC).", "r²SCAN+rVV10 single point with band energies, 2 runs (9 atoms, 4×4×4 k-mesh): 7 s (bands at 20 k-points) and 8 s (bands at 11 k-points) on 4 vCPUs (AMD EPYC).", "Together these used 2.9 vCPU-minutes."]}}